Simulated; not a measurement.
{"formula": "Ni4Cu3Zn2", "space_group": "C2/m", "property": "optical response and colour of a metal", "method": {"name": "r²SCAN", "program": "dft", "known_error": "In our tests on 21 metals, its reflectance near 633 nm missed the measured one by 4 percentage points in the median, but by 19 to 28 in copper, TiN and AuAl₂, and in an earlier test by 38 in VN."}, "notes": ["The spectrum is that of independent particles, without local fields or spin–orbit coupling. The free electrons' damping isn't calculated, but taken as 0.1 eV. The transitions between bands are smeared by 0.1 eV, and their lifetimes, which would smooth peaks and dips, are left out.", "A reflectance is a flat surface's at normal incidence, and the colour is that of its mirror reflection in daylight. They and ε are means over polarisations. The film is free-standing and has that mean ε, and the sunlight is AM1.5G. The sphere is far smaller than the wavelength, and a value for a range is a mean over photon energy.", "r²SCAN puts the filled d bands of Cu too high, so any transitions from them begin too low, in a true metal by some tenths of an eV.", "The lowest plasmon is taken as the first energy at which ε₁ rises through zero with an ε₂ under 2, or under 5 if that zero is sharp. The strongest peak of energy loss can lie far higher. Over 8 eV ε₁ often grazes zero, so the plasmon can be many eV wide, and another zero could have counted. Its energy hasn't been tested against measurement."], "structure": {"cell": {"a": 7.845, "b": 3.602, "c": 7.492, "beta": 107.16}, "sites": [["Ni", "4i", 0.001, 0, 0.3357], ["Ni", "4i", 0.335, 0, 0.1131], ["Cu", "2a", 0, 0, 0], ["Cu", "4i", 0.3361, 0, 0.4447], ["Zn", "4i", 0.3321, 0, 0.7802]], "relaxed_in": "r²SCAN", "starting_structure": "a calculated one from the Alexandria database"}, "values": {"unscreened_plasma_energy_of_free_electrons_eV": 5.26, "least_unscreened_plasma_energy_over_polarisations_eV": 4.76, "polarisation_of_plasmon_and_onset": "in the direction in which the crystal conducts best", "lowest_plasmon_eV": 10.78, "interband_onset_eV": null, "reflectance_percent": {"450 nm": 55, "550 nm": 57, "633 nm": 60, "650 nm": 60}, "permittivity_at_633_nm": {"ε1": -6.3, "ε2": 17}, "interband_ε2": {"0.5 eV": 57, "0.75 eV": 47, "1 eV": 38, "1.25 eV": 30, "1.5 eV": 24, "2 eV": 17, "3 eV": 12, "5 eV": 8.5}, "plasmonic_quality_−ε1/ε2_at_633_nm": 0.37, "colour_CIELAB": {"L*": 80, "a*": 2, "b*": 3, "C*": 4}, "sunlight_absorbed_by_an_opaque_piece_percent": 35, "daylight_through_a_10_nm_film_percent": 27, "width_of_hyperbolic_range_eV": 0.0, "absorption_of_a_small_sphere_in_water_um2_per_um3": {"400 to 700 nm": 18, "700 to 1350 nm": 4.7}, "mean_interband_ε2_from_800_to_2500_nm": 38}, "ground_state": {"method": "r²SCAN", "program": "dft", "energy_above_hull_meV_per_atom": 34, "magnetic_order": "none"}, "notes_on_the_results": {"notes": ["The free electrons' plasma energy is 5.26 eV (6.1 at 22° from a, 4.8 at 39° from c and 4.8 along b). The plasmon is given for light polarised in the direction in which the crystal conducts best. That polarisation's ε₁ first rises through zero at 4.70 eV, but with an ε₂ of 6.8 that is too damped to count as a plasmon. The lowest zero that is sharp, or has little loss, is the plasmon at 10.78 eV.", "Up to 8 eV, the mean ε₂ of the transitions between bands has a local peak of 8.6 at 4.9 eV. For light polarised in the direction in which the crystal conducts best, the ε₂ of the transitions between bands is already over 1 at 0.3 eV, the lowest energy that is looked at, so no onset is given. A clear window, in which it stays under 1 just above the plasmon, is looked for only where the plasmon lies under 5 eV.", "At 633 nm, depending on the polarisation, the reflectance runs from 57 to 64%, a contrast of 7 points.", "Between 0.5 and 5 eV, a small sphere of it in water absorbs with its most prominent peak at 4.20 eV, where its cross-section for each volume is 62 μm² per μm³ and ε is −1.7 + 6.5i for the polarisation that absorbs most. The sphere's plasmon needs ε₁ near −3.5 and a small ε₂.", "From 4.37 eV to 4.71 eV, ε₁ is negative for one polarisation and positive for another, and that is the widest of several such stretches. But to count as hyperbolic it has to be larger in size than ε₂ in both, and no such range is 0.05 eV wide. Within that stretch it comes nearest at 4.49 eV, where ε is −0.65 + 6.4i at 28° from a and 0.66 + 6.8i at 45° from c."]}, "run_times": {"this_property": ["r²SCAN single point with independent-particle optics (9 atoms, 576 k-points, 288-point k-mesh for the optics, 132 bands, k·p interpolation between the k-points): 2.7 min on 4 vCPUs (AMD EPYC)."]}}